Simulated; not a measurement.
{"series": "As on O's site in BeO, at each charge, as a scatterer of heat", "what_changes": "the charge", "about": "These values are gathered from the members' own records, and the series may have further members that aren't given here. A pair of members is compared in the methods that have both. The methods disagree on it if two put it in opposite orders, each by more than any stated margin, and it's otherwise too close to tell if one is within that margin. Signs are counted likewise. A percentage is null where the mean size is within the margin. Agreement between methods doesn't show that they're right.", "quantities": [{"quantity": "the thermal resistivity that 1e20 defects per cm³ add at 300 K, in m K/kW", "methods_and_checks": ["Each value is from VASP's force constants in that method, our T-matrix for one defect, and phono3py's Boltzmann equation, with our own sum over the three lowest branches. HSE06 and PBEsol take part of their force constants from r²SCAN, so the three aren't independent. Scattering by free carriers is left out, and for dopants that give them the measured added resistivity is typically four times r²SCAN's. For other impurities r²SCAN's is typically off by a factor of 1.6, either way. Both missed our pass mark of 1.5. Defects nearly always lower the conductivity, so the tally of signs says little here."], "members": [{"member": "a charge of 0", "r²SCAN": 6.26}, {"member": "a charge of −1", "r²SCAN": 4.94, "HSE06": 4.72, "PBEsol": 4.62}]}, {"quantity": "the fall in the conductivity, as a mean over directions, at 300 K with 1e20 defects per cm³, in per cent", "methods_and_checks": ["Each value is from VASP's force constants in that method, our T-matrix for one defect, and phono3py's Boltzmann equation, with our own sum over the three lowest branches. HSE06 and PBEsol take part of their force constants from r²SCAN, so the three aren't independent. Scattering by free carriers is left out, and for dopants that give them the measured added resistivity is typically four times r²SCAN's. For other impurities r²SCAN's is typically off by a factor of 1.6, either way. Both missed our pass mark of 1.5. Defects nearly always lower the conductivity, so the tally of signs says little here."], "members": [{"member": "a charge of 0", "r²SCAN": 68.5}, {"member": "a charge of −1", "r²SCAN": 63.2, "HSE06": 64.0, "PBEsol": 62.9}]}, {"quantity": "the guest's mean stiffness against being moved alone, as a change in per cent from that of the atom that it replaces", "methods_and_checks": ["Each value is from VASP's force constants in that method, our T-matrix for one defect, and phono3py's Boltzmann equation, with our own sum over the three lowest branches. HSE06 and PBEsol take part of their force constants from r²SCAN, so the three aren't independent. Scattering by free carriers is left out, and for dopants that give them the measured added resistivity is typically four times r²SCAN's. For other impurities r²SCAN's is typically off by a factor of 1.6, either way. Both missed our pass mark of 1.5."], "members": [{"member": "a charge of 0", "r²SCAN": 14.0}, {"member": "a charge of −1", "r²SCAN": 44.0, "HSE06": 39.0, "PBEsol": 37.0}]}]}